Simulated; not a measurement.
{"formula": "K2SrP2O6", "space_group": "C2/m", "property": "relaxed structure and formation energy", "method": {"name": "r²SCAN", "program": "dft", "known_error": "On oxides and halides in our tests, it missed measured formation enthalpies by 0.07 eV per atom and volumes by 1% on average. Its competing phases and elements may have used any of our builds. Put on one zero, their energies agreed within 0.13 meV per atom in nine of ten, but about one magnetic run in fifty ended in another state."}, "notes": ["A learned potential took the relaxation's first steps, and DFT finished it. No distortion of lower symmetry was looked for, except any that an order of spins or orbitals brings, so the crystal may be unstable against one.", "The hull is built from a list of measured and predicted phases of these elements, in the same method. Most of those were relaxed by a learned potential and then loosely by DFT, which in a few left the potential's cell as it was.", "A label such as O1 counts that element's sites, in the structure's order.", "The formation energy is relative to bcc K, fcc Sr (ferromagnetic in r²SCAN, unlike the real metal; the moments lower that metal by about 8 meV per Sr atom), black P (measured enthalpies usually start from red P or else from white P, which lies higher) and O₂ molecules.", "Our list of phases has no other structure of this formula, so none was compared.", "The gap in r²SCAN is typically 20 to 30% too narrow, by our tests."], "structure": {"cell": {"a": 10.23, "b": 5.882, "c": 6.93, "beta": 123.21}, "sites": [["K", "4i", 0.2109, 0, 0.6921], ["Sr", "2a", 0, 0, 0], ["P", "4i", 0.464, 0, 0.3198], ["O", "4i", 0.2853, 0, 0.1703], ["O", "8j", 0.0337, 0.2836, 0.2871]], "relaxed_in": "r²SCAN", "before_relaxation": {"source": "a calculated one from the Alexandria database", "space_group": "C2/m", "cell": {"a": 10.344, "b": 5.948, "c": 7.01, "beta": 122.75}, "sites": [["K", "4i", 0.212, 0, 0.6891], ["Sr", "2a", 0, 0, 0], ["P", "4i", 0.462, 0, 0.3195], ["O", "4i", 0.2847, 0, 0.1764], ["O", "8j", 0.0303, 0.284, 0.2839]]}}, "values": {"formation_energy_eV_per_atom": -2.635, "energy_above_hull_meV_per_atom": 21, "cohesive_energy_eV_per_atom": 5.12, "band_gap_eV": 5.45, "gap_is_direct": false, "least_direct_gap_eV": 5.93, "density_g_per_cm3": 3.08, "volume_Å3_per_atom": 15.86, "magnetic_order": "none", "dimensions_of_bonding": 3, "is_polar": false, "nearest_neighbours_Å": {"P–O": 1.53, "Sr–O": 2.47, "K–O": 2.84}, "neighbours": {"K": "9 O at 2.84 to 3.09 Å", "Sr": "6 O (4 at 2.47 and 2 at 2.48 Å) [SrO₆ octahedron, angles 85 to 95°]", "P": "3 O (1 at 1.53 and 2 at 1.54 Å) and 1 P at 2.18 Å", "O1": "1 P at 1.53 Å, 1 Sr at 2.48 Å and 3 K (1 at 2.97 and 2 at 3.09 Å)", "O2": "1 P at 1.54 Å, 1 Sr at 2.47 Å and 3 K (1 at 2.84, 1 at 2.89 and 1 at 3.08 Å)"}, "shortest_distances_of_other_pairs_Å": {"K–P": 3.37, "K–K": 3.62, "K–Sr": 3.78}, "lowest_mixture_of_other_formulas": [{"formula": "KSrPO4", "space_group": "Pnma", "share_of_atoms": 0.603, "formation_energy_eV_per_atom": -2.909, "structure_is_from": "the Materials Project"}, {"formula": "K5P3O10", "space_group": "C2/c", "share_of_atoms": 0.301, "formation_energy_eV_per_atom": -2.455, "structure_is_by_analogy": true}, {"formula": "K2SrP2O7", "space_group": "P2_1/c", "share_of_atoms": 0.057, "formation_energy_eV_per_atom": -2.725, "structure_is_from": "the Materials Project"}, {"formula": "KP15", "space_group": "P-1", "share_of_atoms": 0.038, "formation_energy_eV_per_atom": -0.143, "structure_is_from": "the Materials Project"}], "energy_above_that_mixture_meV_per_atom": 21}, "notes_on_the_results": {"notes": ["Through its 6 O, Sr shares corners with 6 P. Through its 3 O, P shares corners with 3 Sr. That count leaves out K.", "No moments survive from a start with parallel spins.", "The band gap is indirect, from the zone-boundary point k = (0, 0, 0.5) to Γ. The least direct gap lies at a point near k = (0.17, 0, −0.28). Here k is in the reciprocal axes of the conventional cell."]}, "run_times": {"relaxation_and_ground_state": ["The learned potential PET-MAD, first guess at the structure, which DFT may not use (11 atoms): 12 s on 4 vCPUs (AMD EPYC).", "r²SCAN single point, 2 runs (11 atoms): 12 s (60 k-points, spin-polarised) and 20 s (240 k-points) on 4 vCPUs (Intel Xeon).", "r²SCAN relaxation (11 atoms, 60 k-points, 5 steps): 12 s on 4 vCPUs (Intel Xeon).", "r²SCAN single point with band energies (11 atoms, 60 k-points, bands at 117 k-points): 6 s on 16 vCPUs (AMD EPYC).", "r²SCAN single point with band energies, 2 runs (11 atoms, 60 k-points): 11 s (bands at 11 k-points) and 13 s (bands at 21 k-points) on 4 vCPUs (Intel Xeon).", "Together these used 6.9 vCPU-minutes."]}}